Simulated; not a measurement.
{"formula": "AgNi3(HPO4)2(PO4)", "space_group": "C2/c", "property": "Bader charges", "method": {"name": "r²SCAN+U (U = 2.4 eV on Ni), with Bader's analysis of the density", "program": "our DFT code", "known_error": "In our tests on over 100 crystals, our DFT code's and VASP's mean charges of an element differed by 0.01 e in the median, and by about 0.3 e at most, in perchlorates, where our DFT code's match a calculation with all the electrons."}, "notes": ["A Bader charge is not an oxidation state: in a salt it's usually smaller, and in an alloy it also counts how the atoms share the space.", "Our own script averages the atoms' charges, and gives any maximum of the density on a bond between two like atoms of a non-metal or metalloid to those atoms.", "The remaining notes are on the crystal's structure and ground state.", "In our tests on oxides of divalent Mn or Ni, the gap in r²SCAN with a U was mostly too narrow, by up to 1.8 eV.", "r²SCAN+U can choose the wrong magnetic order, or give one to a crystal that really has none."], "caution": "The crystal's structure or ground state is in some doubt; see the notes after the results.", "structure": {"cell": {"a": 11.81, "b": 12.11, "c": 6.454, "beta": 113.85}, "sites": [["Ag", "4e", 0, 0.041, 0.25], ["Ni", "4e", 0, 0.7256, 0.25], ["Ni", "8f", 0.2121, 0.1631, 0.6225], ["H", "8f", 0.1144, 0.4898, 0.8093], ["P", "4e", 0, 0.318, 0.25], ["P", "8f", 0.2212, 0.1127, 0.1129], ["O", "8f", 0.0354, 0.2433, 0.4637], ["O", "8f", 0.1083, 0.3931, 0.266], ["O", "8f", 0.1374, 0.4059, 0.8435], ["O", "8f", 0.1572, 0.173, 0.8864], ["O", "8f", 0.1623, 0.0004, 0.6042], ["O", "8f", 0.2179, 0.181, 0.3089]], "relaxed_in": "r²SCAN+U (U = 2.4 eV on Ni)", "starting_structure": "a measured one from the Crystallography Open Database"}, "values": {"mean_charges_e": {"Ag": 0.72, "Ni": 1.43, "H": 0.67, "P": 3.88, "O": -1.5}, "mean_basin_volumes_Å3": {"Ag": 17.2, "Ni": 9.0, "H": 1.2, "P": 2.8, "O": 13.0}}, "ground_state": {"method": "r²SCAN+U", "program": "our DFT code", "energy_above_hull_meV_per_atom": 0, "magnetic_order": "ferrimagnetic", "kind_of_order_is_decided_in_this_method": false}, "notes_on_the_results": {"notes": ["The remaining notes are on the crystal's structure and ground state.", "The magnetic order is undecided, since the lowest states are too close to rank with confidence.", "The gap depends on the order: in r²SCAN+U and on the same k-points, another state, with opposed spins and no net moment, has a gap that is 0.06 eV wider."]}, "run_times": {"this_property": ["Our DFT code, r²SCAN+U single point with Bader charges (42 atoms, 96 k-points, spin-polarised): 2.8 min on 16 vCPUs (AMD EPYC)."]}}